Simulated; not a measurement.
{"formula": "Co2(C2H2N3)(C9H3O6)·H2O", "space_group": "P-1", "property": "a calculation that gave no result", "of": {"calculation": "magnetocrystalline anisotropy", "settings": {"functional": "r2SCAN", "self-consistent": false}}, "method": {"name": "magnetocrystalline anisotropy, for the crystal as relaxed in r²SCAN+rVV10", "program": "dft"}, "notes": ["The remaining notes are on the crystal's structure and ground state.", "Without a U, the gap in r²SCAN+rVV10 of a compound with moments on an open d shell can be several times too narrow.", "r²SCAN+rVV10 can choose the wrong magnetic order, or give one to a crystal that really has none."], "caution": "The crystal's structure or ground state is in some doubt; see the notes after the results.", "structure": {"cell": {"a": 7.652, "b": 9.275, "c": 9.639, "alpha": 64.76, "beta": 88.07, "gamma": 73.77}, "sites": [["Co", "1a", 0, 0, 0], ["Co", "1f", 0.5, 0, 0.5], ["Co", "2i", 0.223, 0.2815, 0.1583], ["C", "2i", 0.1593, 0.537, 0.8292], ["C", "2i", 0.1789, 0.7512, 0.5665], ["C", "2i", 0.1971, 0.5845, 0.6647], ["C", "2i", 0.2126, 0.969, 0.3067], ["C", "2i", 0.218, 0.7961, 0.4141], ["C", "2i", 0.2365, 0.0024, 0.7444], ["C", "2i", 0.2504, 0.4639, 0.6088], ["C", "2i", 0.264, 0.676, 0.3587], ["C", "2i", 0.2763, 0.5109, 0.4536], ["C", "2i", 0.3125, 0.3864, 0.3884], ["C", "2i", 0.3911, 0.8131, 0.9499], ["O", "2i", -0.0066, 0.7579, 0.1322], ["O", "2i", 0.0538, 0.644, 0.8649], ["O", "2i", 0.1796, 0.0223, 0.1636], ["O", "2i", 0.2457, 0.0633, 0.3619], ["O", "2i", 0.2393, 0.388, 0.9255], ["O", "2i", 0.2457, 0.4399, 0.2496], ["O", "2i", 0.4004, 0.24, 0.475], ["N", "2i", 0.2274, 0.9301, 0.8974], ["N", "2i", 0.3939, 0.9344, 0.7046], ["N", "2i", 0.4947, 0.8128, 0.8372], ["H", "2i", 0.1118, 0.2617, 0.903], ["H", "2i", 0.0923, 0.6542, 0.1574], ["H", "2i", 0.1369, 0.8439, 0.6103], ["H", "2i", 0.13, 0.1052, 0.6625], ["H", "2i", 0.2665, 0.3339, 0.6845], ["H", "2i", 0.2931, 0.7131, 0.2403], ["H", "2i", 0.438, 0.7291, 0.0686]], "relaxed_in": "r²SCAN+rVV10", "starting_structure": "a measured one from the Crystallography Open Database"}, "ground_state": {"method": "r²SCAN+rVV10", "program": "dft", "energy_above_hull_meV_per_atom": 179, "magnetic_order": "ferrimagnetic", "kind_of_order_is_decided_in_this_method": false}, "notes_on_the_results": {"notes": ["The anisotropy is not settled, since the spins' response to spin–orbit coupling comes out unstable. An unstable response may be the method's fault, or the calculated collinear order may be no minimum.", "The remaining notes are on the crystal's structure and ground state.", "The crystal's relaxation moved far from the starting structure.", "The magnetic order is undecided, since the lowest states are too close to rank with confidence."]}, "run_times": {"this_calculation": ["r²SCAN single point with force-theorem magnetic anisotropy, stopped by an error, 3 runs (60 atoms, 18 k-points, spin-polarised): 1.9 to 3.7 min each on 16 vCPUs (AMD EPYC), summing to 8.2 min."]}}